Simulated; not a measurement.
{"formula": "AlCr4S8", "space_group": "F-43m", "property": "optical response and colour of a metal", "method": {"name": "r²SCAN", "program": "dft", "known_error": "In our tests on 21 metals, its reflectance near 633 nm missed the measured one by 4 percentage points in the median, but by 19 to 28 in copper, TiN and AuAl₂, and in an earlier test by 38 in VN."}, "notes": ["The spectrum is that of independent particles, without local fields or spin–orbit coupling. The free electrons' damping isn't calculated, but taken as 0.1 eV. The transitions between bands are smeared by 0.1 eV, and their lifetimes, which would smooth peaks and dips, are left out.", "A reflectance is a flat surface's at normal incidence, and the colour is that of its mirror reflection in daylight. They and ε are means over polarisations. The film is free-standing and has that mean ε, and the sunlight is AM1.5G. The sphere is far smaller than the wavelength, and a value for a range is a mean over photon energy.", "These are the figures of the magnetic order that is given, and can change much with that order. The plasma energy and colour can be far off if the moments are false.", "The lowest plasmon is taken as the first energy at which ε₁ rises through zero with an ε₂ under 2, or under 5 if that zero is sharp. The strongest peak of energy loss can lie far higher. Over 8 eV ε₁ often grazes zero, so the plasmon can be many eV wide, and another zero could have counted. Its energy hasn't been tested against measurement.", "The remaining notes are on the crystal's structure and ground state.", "Without a U, r²SCAN can turn an insulating sulfide or selenide with moments into a metal, as r²SCAN did GaV₄S₈ in our tests, though most such metals had no gap in HSE06 either.", "r²SCAN can give a metal moments that are too large, or that the real one lacks, and can choose the wrong order."], "structure": {"cell": {"a": 9.875}, "sites": [["Al", "4a", 0, 0, 0], ["Cr", "16e", 0.3823, 0.3823, 0.3823], ["S", "16e", 0.1329, 0.1329, 0.1329], ["S", "16e", 0.6188, 0.6188, 0.6188]], "relaxed_in": "r²SCAN", "starting_structure": "a calculated one from the Alexandria database"}, "values": {"unscreened_plasma_energy_of_free_electrons_eV": 0.84, "lowest_plasmon_eV": 21.0, "interband_onset_eV": null, "reflectance_percent": {"450 nm": 31, "550 nm": 32, "633 nm": 30, "650 nm": 30}, "permittivity_at_633_nm": {"ε1": 11, "ε2": 4.4}, "interband_ε2": {"0.5 eV": 4.8, "0.75 eV": 5.7, "1 eV": 2.4, "1.25 eV": 1.6, "1.5 eV": 1.9, "2 eV": 4.4, "3 eV": 6.6, "5 eV": 6.8}, "colour_CIELAB": {"L*": 63, "a*": -3, "b*": 0, "C*": 3}, "sunlight_absorbed_by_an_opaque_piece_percent": 72, "daylight_through_a_10_nm_film_percent": 51, "absorption_of_a_small_sphere_in_water_um2_per_um3": {"400 to 700 nm": 7.7, "700 to 1350 nm": 1.9}, "mean_interband_ε2_from_800_to_2500_nm": 3.3}, "ground_state": {"method": "r²SCAN", "program": "dft", "energy_above_hull_meV_per_atom": 21, "magnetic_order": "ferromagnetic"}, "notes_on_the_results": {"notes": ["The mean ε₁ first rises through zero at 0.16 eV, but with an ε₂ of 29 that is too damped to count as a plasmon. The lowest zero that is sharp, or has little loss, is the plasmon at 21.00 eV.", "Up to 8 eV, the mean ε₂ of the transitions between bands has local peaks of 8.9 at 3.4 eV and 9.4 at 4.2 eV. It is already over 1 at 0.3 eV, the lowest energy that is looked at, so no onset is given. A clear window, in which it stays under 1 just above the plasmon, is looked for only where the plasmon lies under 5 eV.", "Between 0.5 and 5 eV, a small sphere of it in water absorbs with its most prominent peak at 0.76 eV, where its cross-section for each volume is 4.9 μm² per μm³ and ε is 4.3 + 5.6i. By 5 eV that cross-section has risen further, to 47. The sphere's plasmon needs ε₁ near −3.5 and a small ε₂.", "The remaining notes are on the crystal's structure and ground state.", "The ground state's Fermi level lies less than 0.1 eV below a gap of about 1.1 eV, with 1 hole between them for every 13 atoms."]}, "run_times": {"this_property": ["r²SCAN single point with independent-particle optics (13 atoms, 8×8×8 k-mesh, 91 empty bands, spin-polarised): 7.2 min on 16 vCPUs (AMD EPYC)."]}}